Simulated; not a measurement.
{"formula": "LaYCuAg", "space_group": "P4mm", "property": "relaxed structure and formation energy", "method": {"name": "r²SCAN", "program": "dft", "known_error": "On alloys and other crystals with few anions or none in our tests, it missed measured formation enthalpies by 0.05 eV per atom and volumes by 1.5% on average. Its competing phases and elements may have used any of our builds. Put on one zero, their energies agreed within 0.13 meV per atom in nine of ten, but about one magnetic run in fifty ended in another state."}, "notes": ["A learned potential took the relaxation's first steps, and DFT finished it. No distortion of lower symmetry was looked for, except any that an order of spins or orbitals brings, so the crystal may be unstable against one.", "The hull is built from a list of measured and predicted phases of these elements, in the same method. Most of those were relaxed by a learned potential and then loosely by DFT, which in a few left the potential's cell as it was.", "In our tests the cohesive energies of 22 transition metals missed by 0.4 eV per atom on average, and a compound carries its elements' errors in proportion.", "The states at the Fermi level are averaged over about 0.1 eV.", "The formation energy is relative to double hcp La, hcp Y (ferromagnetic in r²SCAN, unlike the real metal; the moments lower that metal by about 40 meV per Y atom), fcc Cu and fcc Ag.", "Our list of phases has no other structure of this formula, so none was compared."], "structure": {"cell": {"a": 3.599, "c": 7.407}, "sites": [["La", "1a", 0, 0, 0], ["Y", "1a", 0, 0, 0.4712], ["Cu", "1b", 0.5, 0.5, 0.2634], ["Ag", "1b", 0.5, 0.5, 0.708]], "relaxed_in": "r²SCAN", "before_relaxation": {"source": "a calculated one from the Alexandria database", "space_group": "P4mm", "cell": {"a": 3.614, "c": 7.456}, "sites": [["La", "1a", 0, 0, 0], ["Y", "1a", 0, 0, 0.4725], ["Cu", "1b", 0.5, 0.5, 0.2606], ["Ag", "1b", 0.5, 0.5, 0.7115]]}}, "values": {"formation_energy_eV_per_atom": -0.226, "energy_above_hull_meV_per_atom": 30, "cohesive_energy_eV_per_atom": 3.93, "band_gap_eV": 0.0, "states_at_fermi_level_per_eV_per_atom": 0.72, "unenhanced_sommerfeld_coefficient_mJ_per_K2_per_mol_of_atoms": 1.7, "density_g_per_cm3": 6.91, "volume_Å3_per_atom": 23.99, "magnetic_order": "none", "dimensions_of_bonding": 3, "is_polar": true, "nearest_neighbours_Å": {"Y–Cu": 2.97, "Y–Ag": 3.09, "La–Cu": 3.21}, "neighbours": {"La": "4 Cu at 3.21 Å, 4 Ag at 3.34 Å, 1 Y at 3.49 Å and 4 La at 3.60 Å", "Y": "4 Cu at 2.97 Å, 4 Ag at 3.09 Å, 1 La at 3.49 Å and 4 Y at 3.60 Å", "Cu": "4 Y at 2.97 Å, 4 La at 3.21 Å and 1 Ag at 3.29 Å", "Ag": "4 Y at 3.09 Å, 1 Cu at 3.29 Å, 4 La at 3.34 Å and 4 Ag at 3.60 Å"}, "shortest_distances_of_other_pairs_Å": {"Cu–Cu": 3.6}, "lowest_mixture_of_other_formulas": [{"formula": "YCu", "space_group": "Pnma", "share_of_atoms": 0.5, "formation_energy_eV_per_atom": -0.242, "structure_is_from": "the Materials Project"}, {"formula": "LaAg", "space_group": "Pnma", "share_of_atoms": 0.5, "formation_energy_eV_per_atom": -0.268, "structure_is_by_analogy": true}], "energy_above_that_mixture_meV_per_atom": 30}, "notes_on_the_results": {"notes": ["No lower state came from starting with parallel or opposed spins. The relaxation ended with a net 0.10 μB in its cell of 4 atoms, which counts as only a trace, so the final run had no spin."]}, "run_times": {"relaxation_and_ground_state": ["The learned potential PET-MAD, first guess at the structure, which DFT may not use (4 atoms): 13 s on 4 vCPUs (AMD EPYC).", "r²SCAN single point, 11 runs: from 8 s (4 atoms, 100 k-points, spin-polarised) to 88 s (8 atoms, 192 k-points, spin-polarised, light settings) on 4 vCPUs (AMD EPYC), summing to 4.5 min.", "r²SCAN relaxation, 2 runs (4 atoms, 384 k-points, spin-polarised, 5 steps): 35 to 40 s each on 4 vCPUs (AMD EPYC).", "r²SCAN relaxation (4 atoms, 2,250 k-points, 5 steps): 20 s on 16 vCPUs (AMD EPYC).", "r²SCAN single point with band energies (4 atoms, 486 k-points, bands at 214 k-points): 21 s on 4 vCPUs (AMD EPYC).", "Together these used 30 vCPU-minutes."]}}